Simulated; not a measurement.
{"formula": "Rb2Mn(SO4)F3", "space_group": "P2_1/c", "property": "a calculation that gave no result", "of": {"calculation": "magnetocrystalline anisotropy", "settings": {"functional": "r2SCAN", "self-consistent": false}}, "method": {"name": "magnetocrystalline anisotropy, for the crystal as relaxed in r²SCAN+U (U = 1.7 eV on Mn)", "program": "dft"}, "notes": ["The remaining notes are on the crystal's structure and ground state.", "In our tests on oxides, the gap in r²SCAN with a U missed measured ones by 0.5 eV on average, and was about as often too wide as too narrow.", "r²SCAN+U can choose the wrong magnetic order, or give one to a crystal that really has none."], "structure": {"cell": {"a": 7.322, "b": 11.139, "c": 8.813, "beta": 92.64}, "sites": [["Rb", "4e", 0.1967, 0.19, 0.3267], ["Rb", "4e", 0.2961, 0.6897, 0.8222], ["Mn", "2a", 0, 0, 0], ["Mn", "2b", 0.5, 0, 0], ["S", "4e", 0.2502, 0.0013, 0.6957], ["O", "4e", 0.106, 0.0561, 0.788], ["O", "4e", 0.175, 0.5971, 0.103], ["O", "4e", 0.3353, 0.0953, 0.6076], ["O", "4e", 0.394, 0.5552, 0.3043], ["F", "4e", 0.0274, 0.6587, 0.455], ["F", "4e", 0.239, 0.0036, 0.1011], ["F", "4e", 0.4793, 0.1583, 0.9448]], "relaxed_in": "r²SCAN+U (U = 1.7 eV on Mn)", "starting_structure": "a measured one from the Crystallography Open Database"}, "ground_state": {"method": "r²SCAN+U", "program": "dft", "energy_above_hull_meV_per_atom": 0, "magnetic_order": "antiferromagnetic"}, "notes_on_the_results": {"notes": ["The anisotropy is not settled, since the spins' response to spin–orbit coupling comes out unstable. An unstable response may be the method's fault, or the calculated collinear order may be no minimum."]}, "run_times": {"this_calculation": ["r²SCAN single point with force-theorem magnetic anisotropy, stopped by an error, 3 runs (44 atoms, 12 k-points, spin-polarised): 2.0 to 3.5 min each on 16 vCPUs (AMD EPYC), summing to 7.5 min."]}}